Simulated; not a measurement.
{"formula": "SrFeGe", "space_group": "P4/nmm", "property": "Bader charges", "method": {"name": "r²SCAN+rVV10, with Bader's analysis of the density", "program": "our DFT code", "known_error": "In our tests on over 100 crystals, our DFT code's and VASP's mean charges of an element differed by 0.01 e in the median, and by about 0.3 e at most, in perchlorates, where our DFT code's match a calculation with all the electrons."}, "notes": ["A Bader charge is not an oxidation state: in a salt it's usually smaller, and in an alloy it also counts how the atoms share the space.", "Our own script averages the atoms' charges, and gives any maximum of the density on a bond between two like atoms of a non-metal or metalloid to those atoms.", "Electrons between the atoms, as in an electride, count as an atom's unless the density has a maximum there.", "The remaining notes are on the crystal's structure and ground state.", "r²SCAN puts the magnetic metals Cr, Fe and Co too low in energy beside many of their compounds, so one that has been made can seem unstable, most of all where that element is among its competing phases.", "r²SCAN+rVV10 can give a metal moments that are too large, or that the real one lacks, and can choose the wrong order."], "caution": "The crystal's structure or ground state is in some doubt; see the notes after the results.", "values": {"mean_charges_e": {"Sr": 1.28, "Fe": 0.16, "Ge": -1.44}, "mean_basin_volumes_Å3": {"Sr": 20.9, "Fe": 15.1, "Ge": 31.1}}, "structure": {"origin_choice": 2, "cell": {"a": 4.3, "c": 7.256}, "sites": [["Sr", "2c", 0.25, 0.25, 0.3251], ["Fe", "2a", 0.75, 0.25, 0], ["Ge", "2c", 0.25, 0.25, 0.8119]], "relaxed_in": "r²SCAN+rVV10", "starting_structure": "a guess, made by putting other elements into a known structure and scaling its cell"}, "ground_state": {"method": "r²SCAN+rVV10", "program": "our DFT code", "energy_above_hull_meV_per_atom": 168, "magnetic_order": "antiferromagnetic"}, "notes_on_the_results": {"notes": ["The remaining notes are on the crystal's structure and ground state.", "The crystal's relaxation moved far from the starting structure.", "The crystal's strongest bonds, judged by their lengths, formed layers before its relaxation, and now form a three-dimensional network.", "In its magnetic order, a distortion strains the crystal by up to 1.3%, which is averaged out in the structure that is given."]}, "run_times": {"this_property": ["Our DFT code, r²SCAN+rVV10 single point with Bader charges (12 atoms, 320 k-points, spin-polarised): 21 s on 16 vCPUs (AMD EPYC)."]}}